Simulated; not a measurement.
{"material": "amorphous SiO₂/largely crystalline HfO₂ with an oxide layer of 50% Mg and 50% Y", "family": "dipole layers between amorphous silica and largely crystalline hafnia", "design": {"dopant": "Mg", "codopant": "Y", "share": 50}, "added_cations_1e14_per_cm2": {"Mg": 3.63, "Y": 3.63}, "method": "Learned potentials made this structure. NEP89 quenched the two films, and PET-MAD relaxed them, and then, with every mass set to 25 u, melted the middle of the stack at 5000 K, held it at 3200 K for 4.5 ps, cooled it to 1400 K in 9 ps and then to 100 K, and relaxed it. r²SCAN at 500 eV (PAW, Γ point, dipole correction) then relaxed it for up to 12 steps, towards 0.12 eV/Å. Atoms tagged 0 stayed where the potentials put them, and those tagged 2 moved as one body. The undoped stacks' and crystalline oxides' values were calculated beforehand in the DFT code, with the same PAW files. A threshold shift is the vacuum step of a blank, which is the same stack with a layer of HfO₂, less this stack's.", "check_against_measurements": "This method missed its check: for six elements, differences between mean shifts were 0.32 V off, where 0.25 was allowed and predicting no change gives 0.44. That supports a large change's direction, and not its size. The other quantities are unchecked. Measured with Y alone, in other stacks: −0.14 V for 0.1 nm of its oxide, and −0.22 V for 0.7 nm (Zheng et al., IEEE Transactions on Electron Devices, 2022).", "limits": "There is no silicon channel, gate metal or fixed charge, and the layer was put at the interface by hand. The potentials have no explicit long-range electrostatics. PET-MAD's energies favour large dipoles more than r²SCAN's do, so it probably exaggerates differences between layers. The slab's free faces can set its gap. The melt's height is fixed by an assumed volume for each oxide, which the added thickness mostly repeats.", "note": "This is one small glass. Its step scatters from glass to glass by 0.6 to 1.2 V, depending on the layer, so only the mean of many is a prediction. A state's shares are as the DFT code divides it among the atoms, and another division would give other shares.", "zero_of_the_shifts": "The blank only adds HfO₂ to HfO₂, which should shift nothing, yet its vacuum step lies 0.26 ± 0.05 V from that of the stack with no layer, for an unknown cause. So the zero of these shifts is unsure by about that much, and those from the blank were mostly more negative than the measured ones.", "threshold_shift_of_all_cells_V": {"mean": -0.422, "standard_error": 0.072, "cells": 128, "mean_from_the_stack_with_no_layer": -0.158}, "r2SCAN": {"vacuum_step_hafnia_less_silica_eV": -1.106, "slab_gap_eV": 4.383, "highest_filled_state_shares": {"O": 0.95, "Si": 0.0, "Hf": 0.05, "Y": 0.0, "Mg": 0.0}, "lowest_empty_state_shares": {"O": 0.43, "Si": 0.01, "Hf": 0.55, "Y": 0.01, "Mg": 0.01}, "threshold_shift_V": -0.486, "largest_force_left_eV_per_angstrom": 0.104, "dopants": {"Mg": {"effective_coordination_number": 3.8, "oxygen_bond_angstrom": 1.952, "share_of_its_oxygens_on_Si": 0.58, "share_of_its_oxygens_on_Hf": 0.58}, "Y": {"effective_coordination_number": 5.06, "oxygen_bond_angstrom": 2.253, "share_of_its_oxygens_on_Si": 0.35, "share_of_its_oxygens_on_Hf": 0.8}}, "Si_O_Si_bridges": 41, "oxygens_on_one_Si": 14, "O_O_bonds": 0}, "structure_from_the_learned_potentials": {"cell_angstrom": [10.5, 10.5, 29.0], "elements": "O O O Si O Si O Si O O O Si Si O Si O Si O O Si O O O Si Si O O O Si Si O Si O Si O Si O Si O Si O O Si O Si O O O O Si O O O O O O O O O O Si O Si O Si O O O O O Si O O O O O Hf O Hf Hf Hf Hf O O O O Hf O O Hf O O Hf O O Hf O O Hf O O O Hf O O O O Hf O Hf Hf O O O Hf O Hf O Hf O Hf O O Hf O O O O O O O O O O Hf Hf O Hf O Hf O O Hf O O Y Mg Y O O O Y O O O Mg Y Mg O Mg O O", "tags": "000101100101110000010110110111000110101010011011010010101100001101010001111121112211212122222212221121112121221222111212111222212112112122122112111111111111111111", "positions_angstrom": [[5.747, 2.725, 7.838], [1.735, 3.892, 5.87], [0.318, 4.396, 8.016], [6.251, 3.095, 9.347], [6.294, 5.914, 7.698], [4.795, 4.066, 11.73], [1.222, 4.247, 10.528], [0.259, 4.372, 6.389], [9.318, 0.576, 5.608], [0.006, 5.89, 14.973], [5.131, 6.697, 5.602], [9.722, 7.479, 10.947], [0.603, 5.226, 9.42], [5.072, 0.395, 12.087], [8.843, 1.992, 6.268], [10.344, 5.91, 5.985], [7.461, 5.685, 8.8], [9.013, 8.357, 6.248], [1.593, 8.544, 7.972], [6.838, 7.965, 10.693], [6.5, 4.325, 5.647], [5.835, 8.912, 9.784], [1.431, 1.938, 11.444], [5.953, 2.95, 6.249], [1.733, 7.924, 9.448], [5.722, 3.016, 16.201], [3.918, 0.04, 8.835], [9.876, 6.017, 10.149], [1.304, 4.969, 14.647], [4.372, 8.971, 9.136], [9.634, 3.344, 5.778], [9.035, 6.769, 6.45], [1.346, 0.962, 8.64], [1.772, 3.5, 11.828], [5.83, 3.012, 12.477], [6.416, 5.857, 6.069], [0.525, 8.34, 10.407], [2.049, 9.017, 6.489], [6.595, 1.805, 10.306], [10.226, 0.905, 8.671], [6.884, 6.439, 10.121], [4.352, 7.884, 7.941], [3.193, 3.701, 6.598], [1.786, 6.334, 9.194], [7.316, 2.722, 16.523], [0.735, 9.336, 5.632], [3.132, 8.518, 10.153], [4.7, 5.525, 12.321], [9.304, 1.963, 7.837], [6.23, 1.534, 11.896], [8.743, 6.346, 8.022], [9.842, 10.011, 7.944], [1.465, 3.881, 15.889], [4.4, 3.028, 5.684], [8.399, 8.385, 10.53], [3.531, 5.275, 7.079], [5.12, 3.955, 10.128], [3.367, 3.304, 11.898], [7.236, 1.981, 5.933], [2.794, 10.474, 6.597], [9.833, 9.723, 6.344], [7.792, 6.409, 5.494], [10.411, 1.279, 11.668], [0.417, 10.463, 12.477], [3.943, 6.858, 6.705], [9.802, 0.924, 10.21], [7.516, 4.09, 9.117], [9.691, 7.203, 12.475], [2.828, 7.73, 5.891], [3.059, 2.506, 7.72], [2.815, 0.906, 7.949], [7.321, 0.838, 12.916], [0.466, 2.317, 17.782], [1.074, 7.634, 17.587], [8.43, 3.079, 15.424], [4.221, 10.49, 17.676], [0.464, 5.512, 23.075], [10.126, 0.915, 15.129], [1.187, 10.165, 14.387], [0.304, 1.138, 19.368], [2.214, 8.177, 21.97], [7.462, 5.513, 23.075], [9.156, 7.998, 19.767], [2.427, 9.953, 16.028], [7.464, 6.765, 21.492], [5.553, 2.838, 19.725], [9.213, 8.176, 21.973], [7.156, 8.886, 17.442], [7.461, 4.041, 21.687], [5.71, 2.925, 21.977], [0.462, 9.292, 21.688], [9.211, 4.365, 23.502], [7.464, 0.261, 23.081], [7.461, 1.514, 21.5], [3.649, 2.556, 17.765], [0.463, 0.26, 23.082], [5.717, 9.614, 23.503], [2.213, 4.363, 23.505], [1.811, 3.812, 18.201], [2.114, 2.719, 19.86], [7.465, 9.294, 21.684], [3.415, 5.063, 18.527], [7.393, 9.152, 19.414], [7.357, 3.528, 17.971], [5.708, 1.557, 23.454], [1.284, 4.175, 13.216], [2.211, 6.805, 23.443], [0.407, 6.995, 19.342], [5.712, 6.808, 23.445], [3.961, 5.513, 23.073], [5.261, 4.018, 18.081], [3.959, 4.04, 21.685], [9.211, 9.612, 23.506], [9.214, 1.555, 23.454], [2.234, 9.333, 17.945], [2.253, 7.866, 19.805], [5.325, 9.042, 16.623], [2.21, 1.553, 23.456], [6.438, 9.556, 13.688], [5.71, 4.367, 23.499], [4.068, 1.214, 19.342], [5.678, 8.162, 19.888], [0.344, 10.124, 17.952], [2.21, 2.922, 21.98], [0.462, 6.764, 21.49], [3.963, 6.765, 21.49], [2.215, 9.611, 23.5], [0.071, 8.692, 15.205], [9.215, 6.806, 23.447], [6.089, 0.324, 19.484], [5.784, 5.835, 18.513], [0.462, 1.513, 21.498], [3.909, 7.927, 17.595], [2.617, 8.986, 13.238], [9.211, 2.925, 21.979], [4.236, 6.824, 19.262], [3.96, 1.514, 21.498], [5.715, 8.177, 21.971], [9.293, 2.586, 19.907], [3.965, 0.26, 23.081], [3.967, 9.293, 21.687], [8.776, 0.172, 19.294], [7.546, 1.831, 19.282], [0.463, 4.04, 21.688], [0.502, 5.147, 18.819], [9.109, 9.957, 16.511], [10.352, 2.686, 15.996], [2.919, 0.252, 12.004], [8.01, 9.006, 14.648], [9.593, 2.384, 12.419], [5.278, 8.096, 14.837], [3.924, 7.193, 13.406], [2.299, 0.202, 19.476], [7.681, 1.234, 17.121], [2.614, 1.154, 13.99], [1.239, 7.259, 15.756], [3.857, 1.382, 15.771], [9.372, 7.453, 14.254], [5.52, 0.086, 15.251], [8.686, 1.814, 13.927], [6.233, 8.148, 12.2], [2.514, 6.1, 14.707]]}, "structure_after_r2SCAN": {"cell_angstrom": [10.5, 10.5, 29.0], "elements": "O O O Si O Si O Si O O O Si Si O Si O Si O O Si O O O Si Si O O O Si Si O Si O Si O Si O Si O Si O O Si O Si O O O O Si O O O O O O O O O O Si O Si O Si O O O O O Si O O O O O Hf O Hf Hf Hf Hf O O O O Hf O O Hf O O Hf O O Hf O O Hf O O O Hf O O O O Hf O Hf Hf O O O Hf O Hf O Hf O Hf O O Hf O O O O O O O O O O Hf Hf O Hf O Hf O O Hf O O Y Mg Y O O O Y O O O Mg Y Mg O Mg O O", "tags": "000101100101110000010110110111000110101010011011010010101100001101010001111121112211212122222212221121112121221222111212111222212112112122122112111111111111111111", "positions_angstrom": [[5.747, 2.725, 7.838], [1.735, 3.892, 5.87], [0.318, 4.396, 8.016], [6.266, 3.076, 9.345], [6.294, 5.914, 7.698], [4.77, 3.963, 11.717], [1.215, 4.187, 10.497], [0.259, 4.372, 6.389], [9.318, 0.576, 5.608], [-0.077, 5.711, 14.907], [5.131, 6.697, 5.602], [9.741, 7.472, 10.929], [0.619, 5.21, 9.418], [4.994, 0.325, 11.982], [8.843, 1.992, 6.268], [10.344, 5.91, 5.985], [7.461, 5.685, 8.8], [9.013, 8.357, 6.248], [1.593, 8.544, 7.972], [6.851, 7.956, 10.654], [6.5, 4.325, 5.647], [5.865, 8.912, 9.74], [1.385, 1.844, 11.405], [5.953, 2.95, 6.249], [1.75, 7.91, 9.438], [5.669, 2.84, 16.115], [3.918, 0.04, 8.835], [9.894, 6.008, 10.134], [1.239, 4.811, 14.602], [4.387, 8.977, 9.128], [9.634, 3.344, 5.778], [9.035, 6.769, 6.45], [1.346, 0.962, 8.64], [1.756, 3.394, 11.773], [5.793, 2.903, 12.461], [6.416, 5.857, 6.069], [0.543, 8.328, 10.39], [2.049, 9.017, 6.489], [6.594, 1.762, 10.278], [10.226, 0.905, 8.671], [6.886, 6.425, 10.117], [4.352, 7.884, 7.941], [3.193, 3.701, 6.598], [1.814, 6.315, 9.212], [7.255, 2.549, 16.452], [0.735, 9.336, 5.632], [3.146, 8.509, 10.142], [4.651, 5.406, 12.338], [9.304, 1.963, 7.837], [6.177, 1.432, 11.847], [8.743, 6.346, 8.022], [9.842, 10.011, 7.944], [1.404, 3.718, 15.834], [4.4, 3.028, 5.684], [8.415, 8.369, 10.509], [3.531, 5.275, 7.079], [5.13, 3.923, 10.124], [3.346, 3.184, 11.813], [7.236, 1.981, 5.933], [2.794, 10.474, 6.597], [9.833, 9.723, 6.344], [7.792, 6.409, 5.494], [10.364, 1.208, 11.658], [0.349, 10.375, 12.442], [3.943, 6.858, 6.705], [9.763, 0.886, 10.192], [7.516, 4.09, 9.117], [9.73, 7.184, 12.453], [2.828, 7.73, 5.891], [3.059, 2.506, 7.72], [2.815, 0.906, 7.949], [7.254, 0.709, 12.866], [0.434, 2.079, 17.691], [1.007, 7.419, 17.528], [8.377, 2.926, 15.372], [4.191, 10.258, 17.606], [0.422, 5.228, 22.991], [10.05, 0.742, 15.086], [1.109, 10.005, 14.341], [0.281, 0.91, 19.288], [2.173, 7.892, 21.886], [7.421, 5.229, 22.991], [9.113, 7.755, 19.688], [2.364, 9.778, 15.97], [7.422, 6.481, 21.408], [5.506, 2.596, 19.644], [9.171, 7.892, 21.889], [7.11, 8.659, 17.367], [7.419, 3.757, 21.603], [5.668, 2.641, 21.893], [0.42, 9.007, 21.604], [9.17, 4.081, 23.418], [7.422, -0.024, 22.997], [7.419, 1.23, 21.416], [3.601, 2.329, 17.689], [0.421, -0.025, 22.998], [5.676, 9.329, 23.419], [2.171, 4.079, 23.421], [1.772, 3.574, 18.131], [2.036, 2.461, 19.775], [7.424, 9.01, 21.6], [3.368, 4.802, 18.536], [7.354, 8.895, 19.343], [7.3, 3.316, 17.915], [5.666, 1.273, 23.37], [1.274, 4.044, 13.167], [2.169, 6.521, 23.359], [0.356, 6.743, 19.266], [5.671, 6.524, 23.361], [3.92, 5.228, 22.989], [5.204, 3.8, 18.001], [3.918, 3.755, 21.601], [9.169, 9.327, 23.422], [9.173, 1.271, 23.37], [2.194, 9.108, 17.884], [2.213, 7.609, 19.722], [5.285, 8.822, 16.57], [2.168, 1.269, 23.372], [6.402, 9.42, 13.661], [5.668, 4.083, 23.415], [4.044, 0.967, 19.266], [5.635, 7.898, 19.799], [0.319, 9.895, 17.901], [2.169, 2.638, 21.896], [0.421, 6.48, 21.406], [3.921, 6.481, 21.406], [2.174, 9.326, 23.416], [0.002, 8.529, 15.17], [9.173, 6.522, 23.363], [6.046, 0.078, 19.416], [5.712, 5.637, 18.33], [0.421, 1.228, 21.414], [3.851, 7.697, 17.497], [2.533, 8.85, 13.182], [9.169, 2.64, 21.895], [4.177, 6.592, 19.165], [3.918, 1.23, 21.414], [5.674, 7.892, 21.887], [9.246, 2.318, 19.82], [3.923, -0.024, 22.997], [3.926, 9.008, 21.603], [8.715, -0.076, 19.124], [7.495, 1.59, 19.191], [0.421, 3.755, 21.604], [0.463, 4.906, 18.733], [9.06, 9.779, 16.51], [10.29, 2.517, 15.936], [2.849, 0.132, 11.967], [7.95, 8.851, 14.617], [9.548, 2.306, 12.417], [5.225, 7.932, 14.757], [3.825, 7.061, 13.38], [2.28, -0.043, 19.408], [7.612, 1.049, 17.021], [2.541, 1.002, 13.95], [1.139, 7.082, 15.7], [3.802, 1.172, 15.724], [9.286, 7.309, 14.213], [5.477, -0.102, 15.217], [8.635, 1.654, 13.887], [6.219, 8.08, 12.141], [2.438, 5.95, 14.677]]}, "run_times": ["melt and quench of 2 cells with the learned potential PET-MAD, 64 runs (162 atoms): 3,751 to 5,517 s each on 4 vCPUs (AMD EPYC).", "r²SCAN relaxation, 128 runs (162 atoms): 134 to 1,151 s each on 16 vCPUs (AMD EPYC, Intel Xeon).", "HSE06 single point, 4 runs (162 atoms): 426 to 586 s each on 16 vCPUs (AMD EPYC)."]}